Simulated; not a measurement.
{"material": "ZrW₂ on GaAs(001)", "family": "metallic compounds on III–V and II–VI semiconductors", "design": {"semiconductor": "GaAs", "face": "(001)", "contact": "ZrW2"}, "name": "ZrW₂ on GaAs(001)", "semiconductor": "GaAs", "semiconductor_face": "(001)", "contact": "ZrW2", "contact_structure": "relaxed from COD 1540828", "contact_space_group": "Fd-3m", "spin": "none, so any magnetic order is left out", "terminating_element": null, "segregated_element": null, "method": "Periodic cells of alternating semiconductor and contact, each with two interfaces and its own orientation of the contact, which takes the strain. The learned potential PET-MAD chose each cell's endings and arrangement. Our DFT code then relaxed all but the semiconductor's middle in r²SCAN (PAW, 480 eV). A barrier joins r²SCAN's Fermi level to the bulk's HSE06 band edges through the electrostatic potential in that middle, with spin–orbit coupling in the valence edge. It and the interface energy are means of the cell's two interfaces. The interface energy is against the bulk semiconductor and the strained contact, whose strain energy is the learned potential's, at the chemical potentials given, which are in the middle of any range that is left free, and against the pure element for any added atoms. That with no reservoir has each cell at the potentials that favour it least, of those that the two crystals allow. A relaxation has settled once its forces are under 0.12 eV/Å and the next step promises under 0.03 eV, or once they are under 0.35 eV/Å and two steps have gained under 0.03 eV.", "check_against_measurements": {"summary": "This method failed its comparison with measurements on such contacts. Against 47 published barriers of cleanly laid contacts on III–V crystals, nearly all pure metals and two on an antimony-covered face, it was 0.30 eV off (root mean square), and 0.19 eV too low on average. The difference between two contacts on one crystal was 0.22 eV off, which is worse than the 0.17 eV of predicting none, though the difference between two semiconductors under one metal did beat that. These compounds, the ordered alloys and interface energies are unchecked. So these values are this method's, and aren't known to be a real contact's.", "properties": {}}, "notes": ["arsenic's chemical potential is against its layers as r²SCAN relaxed them, which lie much further apart than in grey arsenic", "every interface is clean and at 0 K; the search lets the outer 3 to 4 Å of each crystal mix, which for a reactive metal can take up most or all of the contact, as that may be only 11 Å thick", "the search is short and can miss the lowest arrangement, and the barriers have no image lowering or band bending", "the k-mesh is shifted to leave out the zone's centre, so states at a band's very edge aren't sampled; a negative barrier means that the Fermi level lies in the band, and its size is rough", "VASP supplied the band edges' small steps from the k-mesh to the true extrema, and the spin–orbit shift"], "caution": "Some of these results are doubtful; see the notes after them.", "electron_barrier_eV": 0.39, "hole_barrier_eV": 0.84, "hse06_band_gap_eV": 1.23, "interface_energy_J_per_m2": 0.28, "interface_energy_with_no_reservoir_J_per_m2": 0.6, "values_are": "means over the cells", "cells_without_a_result": 0, "barrier_standard_error_eV": 0.11, "barrier_standard_error_is": "from these cells' scatter", "chemical_potentials_against_the_elements_eV": {"Ga": -0.45, "As": -0.45, "Zr": -0.21, "W": -0.1}, "cells": [{"contact_face": "(100)", "contact_strains_percent": [5.1, 5.1], "area_angstrom2": 64.3, "formula": "As35Ga31W32Zr21", "electron_barrier_eV": 0.35, "hole_barrier_eV": 0.88, "interface_energy_J_per_m2": 0.11, "rough_electron_barriers_at_the_semiconductors_upper_and_lower_faces_from_the_field_in_its_middle_eV": [0.53, 0.17], "k_mesh": [4, 4, 1], "largest_force_eV_per_angstrom": 0.064, "relaxation_settled": true, "thickest_mixed_layer_angstrom": 1.4, "contact_atoms": 53, "contact_atoms_over_3.6_angstrom_from_the_semiconductors": 34, "structure_from_the_learned_potential": {"lattice_angstrom": [[8.019, 0.0, 0.0], [0.0, 8.019, 0.0], [-3.61, 2.387, 39.107]], "species": ["W", "W", "W", "W", "Zr", "Zr", "W", "W", "W", "W", "Zr", "Zr", "As", "As", "As", "As", "Zr", "Zr", "Ga", "Ga", "Ga", "Ga", "As", "As", "As", "As", "Ga", "Ga", "Ga", "Ga", "As", "As", "As", "As", "Ga", "Ga", "Ga", "Ga", "As", "As", "As", "As", "Ga", "Ga", "Ga", "Ga", "As", "As", "As", "As", "Ga", "Ga", "Ga", "Ga", "As", "As", "As", "As", "Ga", "Ga", "Ga", "Ga", "As", "As", "As", "As", "Ga", "Ga", "Ga", "Ga", "As", "As", "As", "As", "Ga", "Zr", "As", "Ga", "Ga", "As", "As", "Zr", "Zr", "W", "W", "W", "W", "Zr", "Zr", "W", "W", "W", "W", "Zr", "Zr", "W", "W", "W", "W", "Zr", "Zr", "W", "W", "W", "W", "Zr", "Zr", "W", "W", "W", "W", "Zr", "Zr", "W", "W", "W", "W", "Zr", "Zr"], "cartesian_positions_angstrom": [[0.984, 0.14, -15.615], [4.993, 4.15, -15.615], [6.989, 6.141, -15.613], [2.98, 2.131, -15.613], [0.042, 3.198, -14.772], [4.052, 7.208, -14.772], [5.011, 2.119, -13.851], [1.0, 6.13, -13.85], [2.995, 4.166, -13.789], [7.006, 0.156, -13.788], [1.926, 1.096, -12.943], [5.934, 5.104, -12.942], [7.147, 2.341, -12.261], [3.136, 6.352, -12.262], [3.888, 2.872, -11.637], [7.895, 6.878, -11.636], [1.174, 4.19, -11.572], [5.183, 0.18, -11.572], [1.862, 1.804, -10.151], [5.869, 5.814, -10.15], [1.9, 6.212, -9.902], [5.91, 2.201, -9.902], [1.995, 3.933, -8.633], [6.005, 7.942, -8.632], [2.08, 0.065, -8.443], [6.09, 4.074, -8.443], [8.012, -0.006, -7.136], [4.002, 4.003, -7.136], [0.096, 4.001, -7.06], [4.106, -0.009, -7.06], [4.005, 5.993, -5.69], [4.016, 2.013, -5.691], [8.025, 6.023, -5.691], [8.015, 1.983, -5.69], [6.015, 2.005, -4.253], [6.015, 6.015, -4.253], [2.005, 2.005, -4.253], [2.005, 6.015, -4.253], [6.015, 4.01, -2.835], [6.015, 0.0, -2.835], [2.005, 4.01, -2.835], [2.005, 0.0, -2.835], [0.0, 0.0, -1.418], [0.0, 4.01, -1.418], [4.01, 0.0, -1.418], [4.01, 4.01, -1.418], [0.0, 2.005, 0.0], [0.0, 6.015, 0.0], [4.01, 2.005, 0.0], [4.01, 6.015, 0.0], [2.005, 6.015, 1.418], [2.005, 2.005, 1.418], [6.015, 6.015, 1.418], [6.015, 2.005, 1.418], [2.005, 0.0, 2.835], [2.005, 4.01, 2.835], [6.015, 0.0, 2.835], [6.015, 4.01, 2.835], [4.01, 4.01, 4.253], [4.01, 0.0, 4.253], [8.019, 4.01, 4.253], [8.019, 0.0, 4.253], [4.029, 6.001, 5.764], [3.98, 2.013, 5.658], [7.997, 6.035, 5.666], [8.034, 1.984, 5.638], [6.001, 1.952, 6.999], [1.939, 6.164, 7.094], [2.0, 1.895, 7.102], [6.089, 5.984, 7.211], [1.781, 4.045, 8.382], [6.117, 0.083, 8.504], [6.382, 3.812, 8.603], [2.058, 0.012, 8.697], [4.046, 3.847, 9.181], [0.066, 1.557, 9.672], [4.124, 5.88, 10.548], [1.244, 4.484, 10.824], [5.461, 0.615, 10.825], [7.617, 6.466, 10.993], [3.503, 2.299, 11.053], [2.329, 7.617, 11.568], [6.316, 3.675, 11.627], [1.33, 2.495, 12.506], [7.468, 0.583, 12.514], [5.478, 6.58, 12.572], [3.345, 4.507, 12.602], [0.447, 5.517, 13.508], [4.458, 1.481, 13.509], [3.406, 6.543, 14.324], [5.398, 4.552, 14.334], [7.387, 2.568, 14.344], [1.427, 0.52, 14.355], [2.412, 3.508, 15.248], [6.447, 7.541, 15.254], [3.41, 0.525, 16.169], [7.414, 4.544, 16.173], [1.405, 6.546, 16.175], [5.41, 2.538, 16.174], [4.41, 5.538, 17.081], [0.4, 1.531, 17.081], [5.414, 0.528, 18.003], [1.406, 4.539, 18.002], [7.419, 6.545, 18.006], [3.411, 2.536, 18.005], [6.412, 3.537, 18.915], [2.402, 7.546, 18.916], [7.416, 0.535, 19.827], [3.406, 4.544, 19.827], [5.411, 6.55, 19.824], [1.402, 2.539, 19.823], [0.396, 5.541, 20.748], [4.406, 1.531, 20.748], [1.402, 0.532, 21.661], [5.412, 4.542, 21.661], [3.406, 6.546, 21.658], [7.415, 2.536, 21.658], [2.416, 3.547, 22.572], [6.425, 7.557, 22.572]]}, "structure_relaxed_in_r2scan": {"lattice_angstrom": [[8.019, 0.0, 0.0], [0.0, 8.019, 0.0], [-3.6, 2.41, 39.028]], "species": ["W", "W", "W", "W", "Zr", "Zr", "W", "W", "W", "W", "Zr", "Zr", "As", "As", "As", "As", "Zr", "Zr", "Ga", "Ga", "Ga", "Ga", "As", "As", "As", "As", "Ga", "Ga", "Ga", "Ga", "As", "As", "As", "As", "Ga", "Ga", "Ga", "Ga", "As", "As", "As", "As", "Ga", "Ga", "Ga", "Ga", "As", "As", "As", "As", "Ga", "Ga", "Ga", "Ga", "As", "As", "As", "As", "Ga", "Ga", "Ga", "Ga", "As", "As", "As", "As", "Ga", "Ga", "Ga", "Ga", "As", "As", "As", "As", "Ga", "Zr", "As", "Ga", "Ga", "As", "As", "Zr", "Zr", "W", "W", "W", "W", "Zr", "Zr", "W", "W", "W", "W", "Zr", "Zr", "W", "W", "W", "W", "Zr", "Zr", "W", "W", "W", "W", "Zr", "Zr", "W", "W", "W", "W", "Zr", "Zr", "W", "W", "W", "W", "Zr", "Zr"], "cartesian_positions_angstrom": [[1.004, 0.124, -15.613], [5.014, 4.134, -15.612], [7.007, 6.13, -15.616], [2.997, 2.121, -15.617], [0.077, 3.183, -14.797], [4.087, 7.192, -14.796], [5.032, 2.124, -13.854], [1.021, 6.135, -13.853], [3.015, 4.143, -13.793], [7.024, 0.133, -13.791], [2.004, 1.082, -12.934], [6.013, 5.09, -12.933], [7.134, 2.382, -12.281], [3.123, 6.392, -12.281], [3.893, 2.846, -11.625], [7.901, 6.854, -11.623], [1.207, 4.137, -11.609], [5.216, 0.127, -11.609], [1.781, 1.836, -10.111], [5.789, 5.846, -10.111], [1.864, 6.211, -9.926], [5.874, 2.201, -9.926], [1.972, 3.964, -8.621], [5.981, 7.973, -8.621], [2.057, 0.068, -8.448], [6.067, 4.078, -8.448], [7.989, -0.003, -7.144], [3.98, 4.007, -7.143], [0.073, 4.011, -7.066], [4.083, 0.002, -7.066], [4.003, 5.999, -5.683], [4.012, 2.021, -5.681], [8.022, 6.03, -5.681], [8.013, 1.989, -5.683], [6.015, 2.005, -4.253], [6.015, 6.015, -4.253], [2.005, 2.005, -4.253], [2.005, 6.015, -4.253], [6.015, 4.01, -2.835], [6.015, 0.0, -2.835], [2.005, 4.01, -2.835], [2.005, 0.0, -2.835], [0.0, 0.0, -1.418], [0.0, 4.01, -1.418], [4.01, 0.0, -1.418], [4.01, 4.01, -1.418], [0.0, 2.005, 0.0], [0.0, 6.015, 0.0], [4.01, 2.005, 0.0], [4.01, 6.015, 0.0], [2.005, 6.015, 1.418], [2.005, 2.005, 1.418], [6.015, 6.015, 1.418], [6.015, 2.005, 1.418], [2.005, 0.0, 2.835], [2.005, 4.01, 2.835], [6.015, 0.0, 2.835], [6.015, 4.01, 2.835], [4.01, 4.01, 4.253], [4.01, 0.0, 4.253], [8.019, 4.01, 4.253], [8.019, 0.0, 4.253], [4.033, 6.008, 5.765], [3.982, 2.011, 5.648], [7.985, 6.033, 5.668], [8.038, 1.987, 5.627], [6.011, 1.984, 6.999], [1.936, 6.116, 7.112], [2.006, 1.867, 7.102], [6.084, 6.013, 7.257], [1.75, 3.991, 8.398], [6.116, 0.14, 8.519], [6.341, 3.833, 8.616], [2.027, -0.018, 8.712], [4.017, 3.829, 9.236], [0.127, 1.599, 9.706], [4.063, 5.916, 10.507], [1.209, 4.488, 10.884], [5.461, 0.647, 10.846], [7.602, 6.422, 11.01], [3.494, 2.29, 11.083], [2.322, 7.621, 11.615], [6.431, 3.561, 11.722], [1.331, 2.488, 12.529], [7.479, 0.557, 12.506], [5.461, 6.56, 12.555], [3.367, 4.537, 12.575], [0.451, 5.536, 13.563], [4.473, 1.495, 13.555], [3.405, 6.56, 14.348], [5.402, 4.556, 14.341], [7.41, 2.555, 14.366], [1.424, 0.519, 14.356], [2.434, 3.53, 15.241], [6.435, 7.53, 15.249], [3.413, 0.527, 16.177], [7.407, 4.54, 16.182], [1.406, 6.553, 16.182], [5.415, 2.547, 16.178], [4.417, 5.545, 17.072], [0.401, 1.537, 17.06], [5.412, 0.535, 17.986], [1.402, 4.541, 17.982], [7.425, 6.545, 17.992], [3.413, 2.538, 17.985], [6.419, 3.542, 18.884], [2.409, 7.549, 18.881], [7.43, 0.546, 19.776], [3.417, 4.552, 19.779], [5.411, 6.552, 19.782], [1.4, 2.539, 19.78], [0.408, 5.545, 20.7], [4.417, 1.536, 20.699], [1.413, 0.536, 21.603], [5.42, 4.546, 21.604], [3.416, 6.551, 21.606], [7.427, 2.541, 21.607], [2.444, 3.556, 22.499], [6.451, 7.565, 22.498]]}}, {"contact_face": "(111)", "contact_strains_percent": [5.1, 1.1], "area_angstrom2": 80.4, "formula": "As40Ga40W38Zr26", "electron_barrier_eV": 0.6, "hole_barrier_eV": 0.63, "interface_energy_J_per_m2": 0.41, "k_mesh": [6, 2, 1], "largest_force_eV_per_angstrom": 0.052, "relaxation_settled": true, "thickest_mixed_layer_angstrom": 2.6, "contact_atoms": 64, "contact_atoms_over_3.6_angstrom_from_the_semiconductors": 42, "structure_from_the_learned_potential": {"lattice_angstrom": [[4.01, 4.01, 0.0], [-12.029, 8.019, 0.0], [3.829, -3.544, 37.742]], "species": ["W", "W", "W", "W", "W", "W", "W", "W", "W", "Zr", "Zr", "Zr", "W", "W", "Ga", "Zr", "Zr", "Zr", "As", "As", "As", "As", "As", "Ga", "Ga", "Zr", "Ga", "Ga", "Ga", "Ga", "Ga", "As", "As", "As", "As", "As", "Ga", "Ga", "Ga", "Ga", "Ga", "As", "As", "As", "As", "As", "Ga", "Ga", "Ga", "Ga", "Ga", "As", "As", "As", "As", "As", "Ga", "Ga", "Ga", "Ga", "Ga", "As", "As", "As", "As", "As", "Ga", "Ga", "Ga", "Ga", "Ga", "As", "As", "As", "As", "As", "Ga", "Ga", "Ga", "Ga", "Ga", "As", "As", "As", "As", "As", "Ga", "Ga", "Ga", "Ga", "Ga", "Zr", "Ga", "As", "As", "Ga", "As", "As", "As", "Zr", "Zr", "Zr", "W", "W", "W", "Zr", "Zr", "Zr", "W", "W", "W", "W", "W", "W", "W", "W", "W", "Zr", "Zr", "Zr", "W", "W", "W", "Zr", "Zr", "Zr", "W", "W", "W", "W", "W", "W", "W", "W", "W", "Zr", "Zr", "Zr", "W", "W", "W", "Zr", "Zr", "Zr"], "cartesian_positions_angstrom": [[-3.734, 7.438, -13.101], [-5.711, 5.456, -13.108], [-1.048, 6.717, -13.109], [-9.092, 8.69, -13.085], [-7.078, 10.703, -13.072], [-2.393, 2.008, -13.066], [-0.379, 4.023, -13.062], [0.3, 1.325, -13.048], [-6.405, 8.101, -13.046], [-3.06, 4.702, -11.574], [2.303, 3.33, -11.521], [-8.344, 6.107, -11.465], [-2.158, 7.921, -11.048], [-0.851, 2.459, -10.929], [-7.761, 9.137, -10.923], [-5.105, 7.138, -10.317], [0.017, 5.622, -10.485], [-10.64, 8.24, -10.268], [-2.639, 6.211, -9.221], [0.905, 2.943, -9.076], [2.844, 4.707, -9.07], [-6.026, 9.632, -9.184], [-6.873, 5.554, -9.054], [-4.608, 4.325, -9.065], [-2.068, 3.721, -8.886], [-8.607, 10.068, -8.306], [-8.431, 7.41, -7.691], [-4.246, 7.913, -7.423], [-11.22, 8.323, -7.159], [-0.435, 3.941, -7.003], [-3.813, 3.976, -6.831], [-0.002, 2.014, -5.623], [-8.1, 5.869, -5.761], [-8.002, 10.098, -5.741], [0.014, 5.932, -5.658], [-3.977, 6.055, -5.668], [-6.015, 10.024, -4.253], [-2.005, 6.015, -4.253], [-6.015, 6.015, -4.253], [2.005, 2.005, -4.253], [-2.005, 2.005, -4.253], [-10.024, 8.019, -2.835], [-6.015, 4.01, -2.835], [-6.015, 8.019, -2.835], [2.005, 4.01, -2.835], [-2.005, 4.01, -2.835], [-4.01, 8.019, -1.418], [0.0, 4.01, -1.418], [-4.01, 4.01, -1.418], [-8.019, 8.019, -1.418], [0.0, 0.0, -1.418], [-8.019, 6.015, 0.0], [0.0, 6.015, 0.0], [-4.01, 6.015, 0.0], [-8.019, 10.024, 0.0], [0.0, 2.005, 0.0], [-2.005, 6.015, 1.418], [2.005, 2.005, 1.418], [-2.005, 2.005, 1.418], [-6.015, 6.015, 1.418], [-6.015, 10.024, 1.418], [-2.005, 8.019, 2.835], [2.005, 4.01, 2.835], [-2.005, 4.01, 2.835], [-6.015, 8.019, 2.835], [-10.024, 8.019, 2.835], [0.0, 4.01, 4.253], [-8.019, 8.019, 4.253], [0.0, 0.0, 4.253], [-4.01, 4.01, 4.253], [-4.01, 8.019, 4.253], [0.02, 5.998, 5.731], [-8.054, 10.034, 5.657], [-0.006, 2.013, 5.705], [-4.008, 6.008, 5.616], [-8.025, 6.018, 5.677], [-5.969, 6.006, 7.032], [-6.065, 9.984, 7.041], [-2.069, 5.958, 7.068], [1.998, 2.094, 7.122], [-1.96, 2.024, 7.204], [-9.93, 7.998, 8.398], [-6.013, 3.991, 8.402], [-5.924, 7.987, 8.489], [-2.099, 4.047, 8.64], [2.067, 4.037, 8.706], [-0.085, 4.846, 9.79], [-7.948, 7.738, 9.742], [-3.914, 8.353, 9.819], [-4.166, 3.42, 9.903], [-11.041, 8.846, 10.414], [2.648, 3.301, 11.318], [-7.755, 5.97, 11.695], [-5.107, 4.978, 11.912], [-3.108, 7.03, 11.943], [-8.55, 8.655, 11.984], [-1.898, 1.938, 12.03], [-6.746, 10.519, 12.044], [-0.05, 3.8, 12.079], [-0.519, 6.451, 13.274], [0.795, 1.135, 13.288], [-5.793, 7.828, 13.337], [-8.957, 6.88, 13.89], [-3.595, 5.515, 13.898], [1.714, 4.232, 13.905], [-6.76, 4.709, 14.366], [-1.462, 3.36, 14.456], [-8.142, 10.056, 14.454], [-4.748, 6.697, 15.954], [-7.409, 7.368, 15.974], [0.589, 5.348, 15.99], [-5.424, 9.36, 15.976], [-10.11, 8.034, 15.993], [-2.069, 6.034, 15.987], [-4.097, 4.006, 15.986], [-0.744, 0.682, 16.008], [1.242, 2.673, 16.005], [-1.429, 3.36, 17.65], [-8.106, 10.037, 17.646], [-6.769, 4.698, 17.613], [0.805, 1.128, 18.164], [-5.876, 7.816, 18.142], [-0.54, 6.486, 18.152], [1.687, 4.253, 18.705], [-8.999, 6.923, 18.695], [-3.66, 5.595, 18.693], [-9.676, 9.606, 20.33], [-4.334, 8.272, 20.329], [-3.001, 2.937, 20.329], [-7.673, 11.611, 20.329], [-6.339, 6.267, 20.331], [-0.997, 4.942, 20.33], [-0.322, 2.262, 20.329], [-7.004, 8.937, 20.331], [-1.66, 7.609, 20.329], [1.672, 4.285, 21.948], [-9.022, 6.937, 21.967], [-3.673, 5.61, 21.962], [-8.13, 10.058, 22.503], [-6.807, 4.722, 22.496], [-1.445, 3.404, 22.485], [0.78, 1.157, 23.001], [-5.914, 7.831, 23.026], [-0.566, 6.517, 23.021]]}, "structure_relaxed_in_r2scan": {"lattice_angstrom": [[4.01, 4.01, 0.0], [-12.029, 8.019, 0.0], [3.818, -3.514, 37.692]], "species": ["W", "W", "W", "W", "W", "W", "W", "W", "W", "Zr", "Zr", "Zr", "W", "W", "Ga", "Zr", "Zr", "Zr", "As", "As", "As", "As", "As", "Ga", "Ga", "Zr", "Ga", "Ga", "Ga", "Ga", "Ga", "As", "As", "As", "As", "As", "Ga", "Ga", "Ga", "Ga", "Ga", "As", "As", "As", "As", "As", "Ga", "Ga", "Ga", "Ga", "Ga", "As", "As", "As", "As", "As", "Ga", "Ga", "Ga", "Ga", "Ga", "As", "As", "As", "As", "As", "Ga", "Ga", "Ga", "Ga", "Ga", "As", "As", "As", "As", "As", "Ga", "Ga", "Ga", "Ga", "Ga", "As", "As", "As", "As", "As", "Ga", "Ga", "Ga", "Ga", "Ga", "Zr", "Ga", "As", "As", "Ga", "As", "As", "As", "Zr", "Zr", "Zr", "W", "W", "W", "Zr", "Zr", "Zr", "W", "W", "W", "W", "W", "W", "W", "W", "W", "Zr", "Zr", "Zr", "W", "W", "W", "Zr", "Zr", "Zr", "W", "W", "W", "W", "W", "W", "W", "W", "W", "Zr", "Zr", "Zr", "W", "W", "W", "Zr", "Zr", "Zr"], "cartesian_positions_angstrom": [[-3.687, 7.388, -13.116], [-5.689, 5.409, -13.114], [-1.006, 6.7, -13.128], [-9.075, 8.659, -13.095], [-7.046, 10.678, -13.093], [-2.358, 1.994, -13.081], [-0.336, 4.008, -13.084], [0.306, 1.312, -13.052], [-6.379, 8.051, -13.068], [-3.011, 4.69, -11.594], [2.318, 3.322, -11.556], [-8.32, 6.037, -11.499], [-2.142, 7.844, -11.048], [-0.816, 2.41, -10.922], [-7.723, 9.1, -10.92], [-5.104, 7.074, -10.457], [0.068, 5.585, -10.538], [-10.648, 8.23, -10.35], [-2.637, 6.226, -9.114], [0.963, 2.905, -9.121], [2.898, 4.62, -9.086], [-5.953, 9.542, -9.16], [-6.816, 5.537, -9.053], [-4.563, 4.301, -9.103], [-2.048, 3.715, -8.934], [-8.586, 10.028, -8.353], [-8.456, 7.336, -7.804], [-4.122, 7.983, -7.358], [-11.303, 8.261, -7.096], [-0.414, 3.962, -7.071], [-3.849, 3.974, -6.843], [0.001, 2.044, -5.627], [-8.074, 5.915, -5.728], [-8.023, 10.08, -5.735], [0.004, 5.926, -5.652], [-3.997, 6.067, -5.661], [-6.015, 10.024, -4.253], [-2.005, 6.015, -4.253], [-6.015, 6.015, -4.253], [2.005, 2.005, -4.253], [-2.005, 2.005, -4.253], [-10.024, 8.019, -2.835], [-6.015, 4.01, -2.835], [-6.015, 8.019, -2.835], [2.005, 4.01, -2.835], [-2.005, 4.01, -2.835], [-4.01, 8.019, -1.418], [0.0, 4.01, -1.418], [-4.01, 4.01, -1.418], [-8.019, 8.019, -1.418], [0.0, 0.0, -1.418], [-8.019, 6.015, 0.0], [0.0, 6.015, 0.0], [-4.01, 6.015, 0.0], [-8.019, 10.024, 0.0], [0.0, 2.005, 0.0], [-2.005, 6.015, 1.418], [2.005, 2.005, 1.418], [-2.005, 2.005, 1.418], [-6.015, 6.015, 1.418], [-6.015, 10.024, 1.418], [-2.005, 8.019, 2.835], [2.005, 4.01, 2.835], [-2.005, 4.01, 2.835], [-6.015, 8.019, 2.835], [-10.024, 8.019, 2.835], [0.0, 4.01, 4.253], [-8.019, 8.019, 4.253], [0.0, 0.0, 4.253], [-4.01, 4.01, 4.253], [-4.01, 8.019, 4.253], [0.009, 5.995, 5.727], [-8.052, 10.028, 5.644], [-0.013, 2.01, 5.685], [-4.011, 6.007, 5.62], [-8.02, 6.02, 5.677], [-5.969, 5.987, 7.048], [-6.065, 9.988, 7.036], [-2.078, 5.952, 7.086], [2.0, 2.075, 7.091], [-1.966, 1.998, 7.192], [-9.963, 8.013, 8.392], [-6.019, 3.984, 8.431], [-5.931, 8.001, 8.475], [-2.107, 4.006, 8.639], [2.139, 3.987, 8.659], [-0.042, 4.764, 9.723], [-7.957, 7.801, 9.746], [-3.943, 8.414, 9.837], [-4.151, 3.284, 9.912], [-11.114, 8.799, 10.41], [2.588, 3.324, 11.324], [-7.705, 5.97, 11.757], [-5.106, 4.911, 11.88], [-3.096, 7.104, 11.98], [-8.601, 8.673, 11.966], [-1.899, 1.97, 12.036], [-6.793, 10.562, 12.021], [-0.067, 3.813, 12.104], [-0.49, 6.466, 13.392], [0.796, 1.156, 13.302], [-5.85, 7.845, 13.445], [-9.01, 6.9, 13.871], [-3.613, 5.559, 13.897], [1.718, 4.277, 13.909], [-6.766, 4.727, 14.447], [-1.427, 3.376, 14.519], [-8.136, 10.063, 14.462], [-4.741, 6.705, 15.98], [-7.417, 7.379, 15.999], [0.608, 5.356, 16.023], [-5.425, 9.381, 15.996], [-10.098, 8.038, 15.993], [-2.066, 6.04, 16.005], [-4.087, 4.013, 16.006], [-0.722, 0.685, 16.034], [1.246, 2.68, 16.031], [-1.42, 3.37, 17.635], [-8.096, 10.044, 17.618], [-6.763, 4.707, 17.592], [0.82, 1.129, 18.17], [-5.866, 7.824, 18.145], [-0.53, 6.489, 18.156], [1.699, 4.26, 18.704], [-8.984, 6.931, 18.686], [-3.655, 5.599, 18.673], [-9.654, 9.612, 20.302], [-4.324, 8.275, 20.299], [-2.992, 2.94, 20.306], [-7.652, 11.611, 20.302], [-6.322, 6.272, 20.304], [-0.985, 4.947, 20.312], [-0.309, 2.263, 20.309], [-6.985, 8.941, 20.303], [-1.65, 7.614, 20.306], [1.696, 4.282, 21.907], [-9.001, 6.947, 21.933], [-3.66, 5.619, 21.928], [-8.106, 10.067, 22.446], [-6.797, 4.725, 22.446], [-1.431, 3.404, 22.439], [0.811, 1.165, 22.983], [-5.896, 7.836, 23.0], [-0.552, 6.518, 23.007]]}}, {"contact_face": "(311)", "contact_strains_percent": [5.1, -4.9], "area_angstrom2": 48.2, "formula": "As28Ga24W20Zr15", "electron_barrier_eV": 0.22, "hole_barrier_eV": 1.0, "interface_energy_J_per_m2": 0.32, "rough_electron_barriers_at_the_semiconductors_upper_and_lower_faces_from_the_field_in_its_middle_eV": [0.4, 0.05], "k_mesh": [6, 4, 1], "largest_force_eV_per_angstrom": 0.116, "relaxation_settled": true, "thickest_mixed_layer_angstrom": 2.6, "contact_atoms": 35, "contact_atoms_over_3.6_angstrom_from_the_semiconductors": 15, "structure_from_the_learned_potential": {"lattice_angstrom": [[4.01, 4.01, 0.0], [-8.019, 4.01, 0.0], [3.775, -1.07, 37.449]], "species": ["Zr", "W", "W", "W", "Zr", "W", "As", "Zr", "W", "Zr", "W", "As", "Zr", "As", "Zr", "Ga", "Ga", "Ga", "As", "As", "As", "Ga", "Ga", "Ga", "As", "As", "As", "Ga", "Ga", "Ga", "As", "As", "As", "Ga", "Ga", "Ga", "As", "As", "As", "Ga", "Ga", "Ga", "As", "As", "As", "Ga", "Ga", "Ga", "As", "As", "As", "Ga", "Ga", "Ga", "As", "As", "As", "Ga", "Ga", "Ga", "Zr", "As", "As", "Zr", "W", "As", "Zr", "As", "W", "Zr", "W", "W", "W", "Zr", "W", "Zr", "W", "W", "W", "Zr", "W", "Zr", "W", "W", "W", "Zr", "W"], "cartesian_positions_angstrom": [[-1.665, 0.966, -15.778], [-4.795, 6.014, -15.441], [-6.809, 4.001, -15.43], [-0.765, 4.041, -15.456], [-3.852, 3.175, -15.118], [0.872, 2.408, -14.259], [0.601, 4.97, -13.375], [-2.282, 5.651, -13.386], [-5.54, 4.684, -13.187], [3.271, 3.801, -13.06], [-1.418, 2.793, -13.062], [0.517, 1.597, -11.649], [-3.749, 3.181, -11.697], [-4.174, 5.884, -11.276], [-0.134, 4.104, -10.796], [-1.912, 6.138, -10.238], [-1.964, 1.856, -10.197], [-6.005, 6.026, -9.681], [-1.974, 3.986, -8.686], [1.995, 4.088, -8.474], [-6.061, 3.924, -8.523], [-4.011, 3.991, -7.163], [-0.062, 4.038, -7.08], [-7.992, 3.994, -7.029], [-4.008, 5.969, -5.698], [-0.002, 2.019, -5.688], [-4.006, 2.027, -5.696], [-2.005, 2.005, -4.253], [-2.005, 6.015, -4.253], [-6.015, 6.015, -4.253], [-2.005, 4.01, -2.835], [-6.015, 4.01, -2.835], [2.005, 4.01, -2.835], [0.0, 0.0, -1.418], [0.0, 4.01, -1.418], [-4.01, 4.01, -1.418], [0.0, 2.005, 0.0], [0.0, 6.015, 0.0], [-4.01, 6.015, 0.0], [-2.005, 6.015, 1.418], [2.005, 2.005, 1.418], [-2.005, 2.005, 1.418], [-6.015, 4.01, 2.835], [2.005, 4.01, 2.835], [-2.005, 4.01, 2.835], [0.0, 4.01, 4.253], [-4.01, 4.01, 4.253], [0.0, 0.0, 4.253], [0.058, 6.023, 5.653], [-4.047, 6.008, 5.668], [-0.017, 2.001, 5.737], [-1.981, 5.96, 6.943], [2.006, 2.078, 7.143], [-2.033, 1.95, 7.187], [-6.096, 3.908, 8.424], [-1.867, 4.082, 8.533], [1.928, 3.996, 8.685], [-4.041, 4.127, 9.726], [-0.009, 0.467, 9.965], [0.127, 3.605, 10.528], [-1.837, 5.976, 10.591], [-3.166, 2.26, 11.133], [-4.664, 6.147, 11.17], [-6.895, 5.129, 12.483], [-4.143, 4.064, 12.7], [1.686, 4.214, 13.012], [-1.331, 3.204, 13.072], [-1.877, 6.224, 13.189], [-4.471, 6.518, 13.856], [0.268, 5.738, 14.925], [-0.817, 0.82, 15.066], [-2.885, 4.799, 15.088], [1.165, 2.804, 15.115], [-5.954, 3.97, 15.411], [-1.212, 3.173, 16.238], [-4.471, 6.453, 17.073], [-3.581, 3.527, 17.407], [-1.585, 5.536, 17.399], [0.434, 1.536, 17.411], [1.342, 4.626, 17.7], [-5.938, 3.892, 18.546], [-1.198, 3.155, 19.438], [-0.288, 0.247, 19.699], [1.711, 2.253, 19.697], [-4.297, 2.247, 19.72], [-3.4, 5.361, 20.003], [1.362, 4.598, 20.889]]}, "structure_relaxed_in_r2scan": {"lattice_angstrom": [[4.01, 4.01, 0.0], [-8.019, 4.01, 0.0], [3.776, -1.089, 37.421]], "species": ["Zr", "W", "W", "W", "Zr", "W", "As", "Zr", "W", "Zr", "W", "As", "Zr", "As", "Zr", "Ga", "Ga", "Ga", "As", "As", "As", "Ga", "Ga", "Ga", "As", "As", "As", "Ga", "Ga", "Ga", "As", "As", "As", "Ga", "Ga", "Ga", "As", "As", "As", "Ga", "Ga", "Ga", "As", "As", "As", "Ga", "Ga", "Ga", "As", "As", "As", "Ga", "Ga", "Ga", "As", "As", "As", "Ga", "Ga", "Ga", "Zr", "As", "As", "Zr", "W", "As", "Zr", "As", "W", "Zr", "W", "W", "W", "Zr", "W", "Zr", "W", "W", "W", "Zr", "W", "Zr", "W", "W", "W", "Zr", "W"], "cartesian_positions_angstrom": [[-1.661, 0.962, -15.78], [-4.762, 6.034, -15.424], [-6.79, 4.024, -15.444], [-0.774, 4.031, -15.417], [-3.826, 3.182, -15.124], [0.886, 2.412, -14.252], [0.632, 4.983, -13.354], [-2.291, 5.654, -13.395], [-5.515, 4.709, -13.19], [3.34, 3.777, -13.07], [-1.402, 2.783, -13.056], [0.524, 1.617, -11.644], [-3.706, 3.178, -11.682], [-4.2, 5.852, -11.234], [-0.134, 4.109, -10.824], [-1.925, 6.199, -10.313], [-1.938, 1.901, -10.129], [-6.024, 6.031, -9.656], [-1.997, 4.041, -8.654], [1.99, 4.099, -8.43], [-6.078, 3.915, -8.511], [-4.016, 3.987, -7.167], [-0.076, 4.023, -7.086], [-8.002, 3.972, -7.02], [-4.015, 5.961, -5.673], [-0.004, 2.006, -5.67], [-4.01, 2.021, -5.683], [-2.005, 2.005, -4.253], [-2.005, 6.015, -4.253], [-6.015, 6.015, -4.253], [-2.005, 4.01, -2.835], [-6.015, 4.01, -2.835], [2.005, 4.01, -2.835], [0.0, 0.0, -1.418], [0.0, 4.01, -1.418], [-4.01, 4.01, -1.418], [0.0, 2.005, 0.0], [0.0, 6.015, 0.0], [-4.01, 6.015, 0.0], [-2.005, 6.015, 1.418], [2.005, 2.005, 1.418], [-2.005, 2.005, 1.418], [-6.015, 4.01, 2.835], [2.005, 4.01, 2.835], [-2.005, 4.01, 2.835], [0.0, 4.01, 4.253], [-4.01, 4.01, 4.253], [0.0, 0.0, 4.253], [0.055, 6.024, 5.643], [-4.051, 6.013, 5.651], [-0.019, 2.005, 5.717], [-1.989, 5.98, 6.946], [2.006, 2.085, 7.141], [-2.03, 1.963, 7.188], [-6.094, 3.928, 8.404], [-1.875, 4.1, 8.496], [1.919, 4.006, 8.683], [-4.038, 4.092, 9.756], [-0.0, 0.43, 9.972], [0.103, 3.545, 10.534], [-1.839, 5.951, 10.624], [-3.14, 2.245, 11.142], [-4.66, 6.102, 11.164], [-6.934, 5.162, 12.476], [-4.156, 4.046, 12.717], [1.658, 4.159, 12.996], [-1.29, 3.231, 13.114], [-1.851, 6.231, 13.2], [-4.475, 6.501, 13.841], [0.261, 5.742, 14.93], [-0.818, 0.839, 15.038], [-2.909, 4.788, 15.052], [1.15, 2.784, 15.119], [-5.958, 3.964, 15.389], [-1.225, 3.175, 16.24], [-4.479, 6.464, 17.051], [-3.573, 3.535, 17.388], [-1.563, 5.552, 17.378], [0.429, 1.536, 17.396], [1.357, 4.619, 17.68], [-5.936, 3.897, 18.531], [-1.184, 3.168, 19.425], [-0.28, 0.241, 19.683], [1.726, 2.238, 19.694], [-4.288, 2.245, 19.696], [-3.376, 5.355, 19.982], [1.372, 4.595, 20.85]]}}], "notes_on_the_results": {"notes": ["in cells 1 and 3 the two interfaces together are rich in the semiconductor's anions, as the search could choose among a face's endings and add atoms; a real contact with fewer to draw on could have another barrier", "at electron barriers under 0.23 eV the Fermi level is inside r²SCAN's own conduction band, whose electrons may hold the barrier up", "in 2 of its 3 cells the two crystals have mixed, so the interface isn't abrupt: the barrier there is that of the mixed layer found, and not of the contact's own crystal and face, and the interface energy includes the heat of that reaction, as far as this thin cell and short search let it go", "the search could add or remove atoms at the chemical potentials given, as if from a reservoir, and the interface energy includes what that gained; had the two crystals been their only source, with pure elements left over, the same cells would give 0.60 J/m², or less if those elements reacted in turn", "the calculated gap is 0.2 to 0.4 eV narrower than the measured one"]}, "run_times": ["structure search with the learned potential PET-MAD, 3 runs (87 to 144 atoms): 519 to 743 s each on 16 vCPUs (AMD EPYC).", "r²SCAN relaxation in our DFT code, 3 runs (87 to 144 atoms): 214 to 322 s each on 16 vCPUs (AMD EPYC).", "r²SCAN single point in our DFT code (119 atoms): 719 s on 16 vCPUs (AMD EPYC).", "r²SCAN single point in our DFT code (144 atoms): 151 s on 60 vCPUs (Intel Xeon).", "r²SCAN single point in our DFT code (87 atoms): 178 s on 16 vCPUs (AMD EPYC)."]}